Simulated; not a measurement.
{"formula": "ZnHf4N3", "space_group": "P6_3/mmc", "property": "Bader charges", "method": {"name": "r²SCAN, with Bader's analysis of the density", "program": "our DFT code", "known_error": "In our tests on over 100 crystals, our DFT code's and VASP's mean charges of an element differed by 0.01 e in the median, and by about 0.3 e at most, in perchlorates, where our DFT code's match a calculation with all the electrons."}, "notes": ["Sites are numbered by element in the order of the structure's list, and are given only where an element's atoms differ by 0.05 e or more.", "A Bader charge is not an oxidation state: in a salt it's usually smaller, and in an alloy it also counts how the atoms share the space.", "Our own script averages the atoms' charges, and gives any maximum of the density on a bond between two like atoms of a non-metal or metalloid to those atoms.", "Electrons between the atoms, as in an electride, count as an atom's unless the density has a maximum there.", "The values leave out spin–orbit coupling."], "values": {"mean_charges_e": {"Zn": -1.08, "Hf": 1.78, "N": -2.01}, "charges_of_unlike_sites_e": {"Hf1": 1.51, "Hf2": 2.05}, "mean_basin_volumes_Å3": {"Zn": 21.5, "Hf": 12.7, "N": 12.0}}, "structure": {"cell": {"a": 3.207, "c": 24.288}, "sites": [["Zn", "2c", "1/3", "2/3", 0.25], ["Hf", "4e", 0, 0, 0.1591], ["Hf", "4f", "1/3", "2/3", 0.0555], ["N", "2a", 0, 0, 0], ["N", "4f", "1/3", "2/3", 0.6069]], "relaxed_in": "r²SCAN", "starting_structure": "a calculated one from the Open Quantum Materials Database"}, "ground_state": {"method": "r²SCAN", "program": "our DFT code", "energy_above_hull_meV_per_atom": 62, "magnetic_order": "none"}, "run_times": {"this_property": ["Our DFT code, r²SCAN single point with Bader charges (16 atoms, 450 k-points): 75 s on 4 vCPUs (AMD EPYC)."]}}